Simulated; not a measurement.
{"material": "amorphous Si₀.₆Ca₀.₄O₁.₆ on monolayer MoS₂", "family": "amorphous insulators on monolayer channels", "design": {"channel": "MoS2", "host": "Si", "guest": "Ca", "share": 0.4, "nitrogen": 0}, "what": "one periodic stack of amorphous Si₀.₆Ca₀.₄O₁.₆ and monolayer MoS₂, with two interfaces", "formula": "Ca20Mo12H8O84S24Si30", "method": "A stack is periodic, with one perfect trigonal prismatic sheet of 12 formula units between the two faces of a film of the insulator. The film was melted and quenched alone by the learned potential PET-MAD, with every mass set to 25 u, and four hydrogens on each face, which extra anions balance (two H₂O in an oxide). Restraints kept it within 21 Å, the anions apart, and each hydrogen on an anion near its face. That potential, with D3's dispersion, laid the sheet on the film and set the stack's height. Then r²SCAN+rVV10 relaxed its atoms for up to about eight steps at Γ, and r²SCAN at one other k-point lined up the sheet and the film's middle by the potentials at their atoms. The insulator's edges are medians over 6 cells of the glass alone, which PET-MAD quenched and r²SCAN relaxed. They are from PBE0 with 1/ε∞ of exact exchange, in one snapshot of PET-MAD's zero-point and 300 K vibrations. The sheet is cut from the 2H crystal, as r²SCAN+rVV10 relaxes that. Its edges are the free sheet's in HSE06, each moved as spin–orbit coupling moves r²SCAN's. The code is our DFT code, but for the crystal, the spin–orbit shifts and the glass's ε∞, which are VASP's.", "check_against_measurements": {"summary": "This method failed its check, against 20 barriers for holes by photoemission on MoS₂ and WS₂ of one or more layers. A change of insulator was 1.31 eV off (root mean square), where 0.5 was allowed and predicting no change gives 1.28. The values were 1.0 eV off, and the worst, one each of TiO₂ and ZnO, 2.5 eV. Three changes of channel on silica were 0.95 eV off, against 0.57. Six conduction edges by internal photoemission were from 0.4 eV too low to 1.4 eV too high. These figures are from before hydrogen was tethered to the anions in the melt. The channel's gap, which the barrier for electrons subtracts, is unchecked, as are the density, the permittivity and the bonds.", "properties": {}}, "caveats": ["The barriers rest on the dipoles of the film's faces, which the potential and the assumed amount of hydrogen set, and the standard errors leave that out. The potential feels no long-range field, and nothing keeps a film unpolarised. So a stack's barriers are for the film's middle, between faces whose own can differ by 2 eV. An insulator that is grown on a sheet may meet it quite differently, and its screening of the sheet's gap isn't included.", "A stack has a gap if r²SCAN gives it over 0.3 eV at its one k-point. The others are averaged in, and the mean is unsound if they are the majority.", "By our own rule, a cell is partly crystallised if its cations' strongest Bragg peak is over half a perfect crystal's. Glassy ones have 0.15 to 0.4 of it, and some lie between.", "The hybrid's gaps of these glasses can miss those of real films by about 2 eV either way. Silica's is 9.9 eV against a measured 8.9 (Afanas'ev and Stesmans, 2000).", "The quick quench leaves defects in some films, such as molecules of water, or silicon with under four anions."], "against_photoemission": "This very pair wasn't compared. In the check's SiO₂ on monolayer MoS₂, the insulator's conduction edge over the channel's valence edge is 1.41 eV above one group's measured value. In the check's SiO₂ on multilayer MoS₂, the insulator's conduction edge over the channel's valence edge is 0.97 eV above one group's measured value. This design may miss by another amount.", "this_stack": {"electron_barrier_ev": 3.346, "hole_barrier_ev": 2.451, "r2scan_gap_at_one_k_point_ev": 2.095}, "mean_of_all_stacks": {"electron_barrier_ev": 3.211, "hole_barrier_ev": 2.586, "percent_with_a_gap": 100.0}, "partly_crystallised": false, "strongest_bragg_peak_of_the_cations": 0.204, "closest_pair_across_without_hydrogen": {"atoms": "S–O", "angstrom": 3.06}, "hydrogens_on_no_anion": 0, "oxygens_with_two_or_more_hydrogens": 1, "silicons_with_under_four_anions": 0, "quench_ps": 14.7, "structure_from_learned_potential": {"lattice_angstrom": [[11.0, 0.0, 0.0], [-5.5, 9.526, 0.0], [0.0, 0.0, 27.436]], "sites_fractional": [["Mo", 0.1639, 0.6715, 0.058], ["S", 0.8314, 0.3382, 0.0013], ["S", 0.8298, 0.3365, 0.1148], ["Mo", 0.3292, 0.0024, 0.0581], ["S", 0.996, 0.6705, 0.0022], ["S", 0.9968, 0.6692, 0.1152], ["Mo", 0.1651, 0.1706, 0.0589], ["S", 0.8284, 0.836, 0.0034], ["S", 0.8296, 0.8373, 0.1164], ["Mo", 0.3316, 0.5037, 0.0581], ["S", 0.9977, 0.1693, 0.0024], ["S", 0.9975, 0.171, 0.1154], ["Mo", 0.4965, 0.8366, 0.0585], ["S", 0.1643, 0.5041, 0.0017], ["S", 0.1656, 0.5062, 0.1136], ["Mo", 0.4971, 0.3386, 0.0577], ["S", 0.1627, 0.0028, 0.0026], ["S", 0.1648, 0.0042, 0.1157], ["Mo", 0.663, 0.6694, 0.0595], ["S", 0.3299, 0.3368, 0.0015], ["S", 0.3317, 0.3382, 0.115], ["Mo", 0.8297, 0.003, 0.0592], ["S", 0.4982, 0.6703, 0.0019], ["S", 0.496, 0.6704, 0.1157], ["Mo", 0.6646, 0.1705, 0.0574], ["S", 0.3303, 0.837, 0.0015], ["S", 0.33, 0.8374, 0.115], ["Mo", 0.8294, 0.503, 0.0585], ["S", 0.4963, 0.1701, 0.0012], ["S", 0.4972, 0.171, 0.1127], ["Mo", 0.9963, 0.8366, 0.0594], ["S", 0.6644, 0.505, 0.0019], ["S", 0.6632, 0.5023, 0.1155], ["Mo", 0.9971, 0.3371, 0.0583], ["S", 0.6643, 0.0024, 0.0017], ["S", 0.663, 0.0052, 0.1151], ["O", 0.2414, 0.815, 0.7204], ["O", 0.2927, 0.9251, 0.249], ["Ca", 0.5984, 0.2706, 0.7973], ["Ca", 0.4234, 0.583, 0.5953], ["O", 0.787, 0.0418, 0.6486], ["O", 0.5002, 0.0473, 0.6408], ["O", 0.8435, 0.9899, 0.4316], ["O", 0.8824, 0.4878, 0.5552], ["O", 0.4254, 0.4622, 0.6677], ["Ca", 0.6243, 0.5735, 0.714], ["O", 0.4226, 0.5567, 0.8336], ["O", 0.6328, 0.6196, 0.5704], ["O", 0.5952, 0.9551, 0.4522], ["O", 0.8455, 0.1213, 0.8936], ["Si", 0.9398, 0.1577, 0.4486], ["O", 0.2117, 0.1086, 0.89], ["O", 0.9684, 0.0458, 0.7343], ["Ca", 0.089, 0.9192, 0.5884], ["O", 0.7346, 0.4748, 0.6725], ["O", 0.0507, 0.009, 0.6533], ["O", 0.9144, 0.9775, 0.2471], ["O", 0.549, 0.0581, 0.7713], ["O", 0.4489, 0.3572, 0.8748], ["O", 0.5479, 0.199, 0.3123], ["O", 0.7499, 0.0159, 0.8104], ["Ca", 0.8277, 0.8063, 0.3709], ["O", 0.6104, 0.4172, 0.5], ["O", 0.5471, 0.1932, 0.2214], ["O", 0.6221, 0.7483, 0.4113], ["Si", 0.9429, 0.6136, 0.5163], ["O", 0.9927, 0.577, 0.7176], ["Si", 0.5656, 0.2981, 0.2676], ["Ca", 0.1515, 0.185, 0.7777], ["O", 0.7092, 0.4453, 0.2573], ["O", 0.8605, 0.242, 0.4505], ["O", 0.1029, 0.7382, 0.5305], ["O", 0.6893, 0.3607, 0.4192], ["Si", 0.0865, 0.3853, 0.268], ["Si", 0.0199, 0.6065, 0.3204], ["O", 0.379, 0.9074, 0.3937], ["O", 0.7821, 0.8134, 0.6873], ["Si", 0.8438, 0.507, 0.4159], ["O", 0.6557, 0.6063, 0.8822], ["Si", 0.1492, 0.1502, 0.3795], ["O", 0.3371, 0.813, 0.4832], ["Si", 0.5354, 0.5042, 0.8434], ["Ca", 0.3522, 0.8072, 0.6512], ["Ca", 0.0447, 0.4373, 0.771], ["O", 0.2535, 0.5603, 0.6589], ["O", 0.2751, 0.2758, 0.3452], ["O", 0.9948, 0.1501, 0.5035], ["Si", 0.2702, 0.7877, 0.5372], ["O", 0.2852, 0.6751, 0.5688], ["Si", 0.2923, 0.3053, 0.2862], ["O", 0.644, 0.889, 0.2236], ["Si", 0.7619, 0.6026, 0.2791], ["Si", 0.8459, 0.4402, 0.6978], ["Ca", 0.5333, 0.9833, 0.2625], ["Si", 0.6104, 0.9541, 0.7783], ["O", 0.8572, 0.6975, 0.5142], ["O", 0.9247, 0.5211, 0.3669], ["O", 0.6345, 0.9207, 0.7224], ["Si", 0.3827, 0.643, 0.7953], ["Si", 0.0865, 0.7422, 0.6978], ["O", 0.9673, 0.8651, 0.9117], ["Si", 0.6813, 0.8715, 0.4498], ["Ca", 0.6773, 0.1436, 0.6907], ["O", 0.445, 0.3467, 0.2674], ["O", 0.1821, 0.3605, 0.7241], ["O", 0.6958, 0.8234, 0.5049], ["Ca", 0.6919, 0.2435, 0.4948], ["Si", 0.897, 0.1068, 0.8391], ["O", 0.4659, 0.0969, 0.4615], ["O", 0.4895, 0.8117, 0.8039], ["Si", 0.5007, 0.0735, 0.5831], ["Si", 0.7453, 0.8556, 0.2544], ["O", 0.4207, 0.8043, 0.313], ["Ca", 0.8136, 0.0464, 0.5661], ["O", 0.466, 0.4072, 0.4221], ["O", 0.0558, 0.5008, 0.2915], ["O", 0.2216, 0.0887, 0.4125], ["O", 0.3478, 0.1739, 0.803], ["O", 0.1867, 0.1356, 0.5543], ["Si", 0.0163, 0.0946, 0.284], ["O", 0.0604, 0.2828, 0.5857], ["Ca", 0.2979, 0.8797, 0.7967], ["O", 0.9835, 0.0205, 0.8396], ["Ca", 0.4477, 0.1802, 0.3845], ["Si", 0.3598, 0.1908, 0.8611], ["O", 0.7207, 0.8596, 0.3124], ["Si", 0.7596, 0.7497, 0.543], ["O", 0.1637, 0.741, 0.3391], ["Ca", 0.3725, 0.2212, 0.5042], ["O", 0.0027, 0.2528, 0.8139], ["O", 0.7457, 0.7071, 0.2407], ["Si", 0.3177, 0.7647, 0.3586], ["O", 0.3379, 0.9392, 0.5659], ["O", 0.1749, 0.1603, 0.2608], ["Si", 0.1319, 0.2427, 0.5411], ["Ca", 0.6679, 0.4414, 0.5885], ["O", 0.2595, 0.3749, 0.5124], ["O", 0.0454, 0.3636, 0.2111], ["Si", 0.6178, 0.4585, 0.444], ["O", 0.0278, 0.0409, 0.3399], ["Si", 0.6884, 0.8855, 0.6703], ["O", 0.1278, 0.8811, 0.8352], ["O", 0.9985, 0.8129, 0.72], ["O", 0.5081, 0.2187, 0.5681], ["O", 0.7646, 0.6015, 0.4235], ["O", 0.9927, 0.2293, 0.292], ["Ca", 0.2899, 0.4624, 0.4359], ["Ca", 0.5163, 0.6687, 0.3373], ["Ca", 0.023, 0.2023, 0.6649], ["O", 0.4691, 0.1304, 0.8738], ["O", 0.6264, 0.07, 0.5535], ["O", 0.0983, 0.7373, 0.6391], ["Si", 0.0739, 0.9605, 0.8681], ["O", 0.5969, 0.4815, 0.7929], ["O", 0.8923, 0.35, 0.6628], ["O", 0.0807, 0.2287, 0.4117], ["O", 0.5529, 0.7843, 0.6395], ["Si", 0.4426, 0.9438, 0.4491], ["Ca", 0.0633, 0.5061, 0.6073], ["O", 0.2303, 0.6219, 0.8015], ["O", 0.8651, 0.8766, 0.5766], ["O", 0.9338, 0.6653, 0.2898], ["O", 0.9467, 0.5484, 0.4626], ["Si", 0.9556, 0.9245, 0.699], ["O", 0.4164, 0.6048, 0.7405], ["O", 0.6847, 0.5974, 0.3287], ["O", 0.7829, 0.3424, 0.7465], ["O", 0.2535, 0.4291, 0.2765], ["Si", 0.3148, 0.492, 0.6967], ["O", 0.3092, 0.6304, 0.3856], ["H", 0.2564, 0.9837, 0.2377], ["H", 0.2274, 0.8623, 0.2731], ["H", 0.0965, 0.4382, 0.188], ["H", 0.5679, 0.2294, 0.1886], ["H", 0.9181, 0.1695, 0.9175], ["H", 0.9807, 0.7901, 0.9233], ["H", 0.7325, 0.6961, 0.8727], ["H", 0.497, 0.1327, 0.9073]]}, "structure_after_r2scan": {"lattice_angstrom": [[11.0, 0.0, 0.0], [-5.5, 9.526, 0.0], [0.0, 0.0, 27.436]], "sites_fractional": [["Mo", 0.1205, 0.6991, 0.0611], ["S", 0.7869, 0.3648, 0.0042], ["S", 0.7865, 0.3639, 0.1183], ["Mo", 0.2859, 0.0308, 0.0611], ["S", 0.9525, 0.6974, 0.0052], ["S", 0.9532, 0.6978, 0.1185], ["Mo", 0.1208, 0.1983, 0.0617], ["S", 0.7867, 0.8642, 0.0044], ["S", 0.7868, 0.8649, 0.1187], ["Mo", 0.2876, 0.5317, 0.0611], ["S", 0.9541, 0.1979, 0.0048], ["S", 0.9523, 0.1966, 0.118], ["Mo", 0.4533, 0.8646, 0.0611], ["S", 0.1202, 0.5316, 0.0043], ["S", 0.1207, 0.5331, 0.1172], ["Mo", 0.4537, 0.3661, 0.0608], ["S", 0.1193, 0.0315, 0.005], ["S", 0.1202, 0.0315, 0.1187], ["Mo", 0.6207, 0.6984, 0.0616], ["S", 0.2865, 0.3648, 0.004], ["S", 0.2879, 0.3656, 0.1182], ["Mo", 0.7862, 0.0302, 0.0612], ["S", 0.4544, 0.6982, 0.0043], ["S", 0.4536, 0.6984, 0.1183], ["Mo", 0.6205, 0.1977, 0.0608], ["S", 0.2866, 0.865, 0.004], ["S", 0.287, 0.8652, 0.1181], ["Mo", 0.7859, 0.5305, 0.0616], ["S", 0.4531, 0.198, 0.0039], ["S", 0.4528, 0.1989, 0.1169], ["Mo", 0.9529, 0.8651, 0.0617], ["S", 0.6209, 0.5323, 0.0043], ["S", 0.6197, 0.531, 0.1185], ["Mo", 0.9531, 0.3644, 0.0613], ["S", 0.6201, 0.0308, 0.004], ["S", 0.6197, 0.031, 0.1181], ["O", 0.2519, 0.8087, 0.7198], ["O", 0.3092, 0.9323, 0.2556], ["Ca", 0.6035, 0.264, 0.7958], ["Ca", 0.4307, 0.5723, 0.5946], ["O", 0.7961, 0.0347, 0.6487], ["O", 0.5121, 0.0391, 0.6394], ["O", 0.8582, 0.9846, 0.4305], ["O", 0.895, 0.4788, 0.5536], ["O", 0.4313, 0.4531, 0.668], ["Ca", 0.6327, 0.5669, 0.7126], ["O", 0.4199, 0.5409, 0.8319], ["O", 0.6393, 0.6098, 0.5683], ["O", 0.6096, 0.9487, 0.4511], ["O", 0.8439, 0.0969, 0.8917], ["Si", 0.9526, 0.1539, 0.4462], ["O", 0.2218, 0.0978, 0.8916], ["O", 0.983, 0.0418, 0.7335], ["Ca", 0.0978, 0.9119, 0.587], ["O", 0.7465, 0.4745, 0.6697], ["O", 0.0577, 0.001, 0.6516], ["O", 0.9306, 0.9718, 0.2472], ["O", 0.5634, 0.0524, 0.7728], ["O", 0.4565, 0.3466, 0.8731], ["O", 0.5709, 0.1956, 0.3114], ["O", 0.7592, 0.9906, 0.8076], ["Ca", 0.8418, 0.799, 0.3697], ["O", 0.6234, 0.4081, 0.4979], ["O", 0.5638, 0.1844, 0.2204], ["O", 0.637, 0.7424, 0.4092], ["Si", 0.9547, 0.6058, 0.5152], ["O", 0.0018, 0.5706, 0.716], ["Si", 0.5846, 0.2914, 0.2662], ["Ca", 0.1622, 0.1836, 0.7781], ["O", 0.726, 0.4398, 0.2548], ["O", 0.8725, 0.2378, 0.4451], ["O", 0.1147, 0.7315, 0.5288], ["O", 0.701, 0.354, 0.4169], ["Si", 0.1105, 0.3825, 0.2689], ["Si", 0.0364, 0.6007, 0.3196], ["O", 0.3947, 0.9018, 0.3924], ["O", 0.7918, 0.8083, 0.6877], ["Si", 0.8566, 0.499, 0.4143], ["O", 0.6566, 0.5995, 0.8799], ["Si", 0.1651, 0.1413, 0.3801], ["O", 0.3505, 0.8062, 0.482], ["Si", 0.5372, 0.4941, 0.8416], ["Ca", 0.3638, 0.8003, 0.6507], ["Ca", 0.0461, 0.4295, 0.7711], ["O", 0.2615, 0.5531, 0.6579], ["O", 0.2949, 0.2599, 0.3451], ["O", 0.0037, 0.151, 0.5021], ["Si", 0.2822, 0.7811, 0.5358], ["O", 0.2961, 0.668, 0.5676], ["Si", 0.3113, 0.2962, 0.2866], ["O", 0.6605, 0.8843, 0.2228], ["Si", 0.7785, 0.5962, 0.2775], ["Si", 0.8538, 0.4357, 0.6957], ["Ca", 0.5495, 0.9784, 0.2623], ["Si", 0.6175, 0.942, 0.7777], ["O", 0.8672, 0.6879, 0.5143], ["O", 0.9404, 0.5142, 0.3657], ["O", 0.6349, 0.9089, 0.7209], ["Si", 0.3853, 0.6336, 0.7944], ["Si", 0.0972, 0.7362, 0.6968], ["O", 0.9676, 0.8651, 0.9121], ["Si", 0.6956, 0.8652, 0.448], ["Ca", 0.6866, 0.1368, 0.6908], ["O", 0.4622, 0.3375, 0.2662], ["O", 0.1888, 0.3559, 0.7245], ["O", 0.7071, 0.814, 0.5028], ["Ca", 0.7067, 0.2369, 0.4927], ["Si", 0.9022, 0.0917, 0.8375], ["O", 0.4806, 0.0905, 0.4604], ["O", 0.4938, 0.8018, 0.8038], ["Si", 0.5122, 0.067, 0.5818], ["Si", 0.7613, 0.8497, 0.2535], ["O", 0.4357, 0.7969, 0.3117], ["Ca", 0.825, 0.0406, 0.5662], ["O", 0.4792, 0.4037, 0.4205], ["O", 0.0761, 0.4968, 0.2911], ["O", 0.2356, 0.0804, 0.4143], ["O", 0.3513, 0.1573, 0.8036], ["O", 0.1929, 0.1257, 0.5513], ["Si", 0.0337, 0.0887, 0.2837], ["O", 0.0714, 0.2757, 0.5853], ["Ca", 0.3043, 0.8733, 0.797], ["O", 0.002, 0.0192, 0.838], ["Ca", 0.4627, 0.1725, 0.3828], ["Si", 0.3677, 0.1786, 0.8617], ["O", 0.7345, 0.8508, 0.3114], ["Si", 0.768, 0.7407, 0.5419], ["O", 0.1791, 0.7362, 0.3385], ["Ca", 0.3824, 0.2109, 0.5029], ["O", 0.0, 0.2409, 0.8126], ["O", 0.7632, 0.7022, 0.2394], ["Si", 0.3333, 0.759, 0.3575], ["O", 0.35, 0.9331, 0.5641], ["O", 0.1918, 0.154, 0.2602], ["Si", 0.1421, 0.237, 0.5399], ["Ca", 0.6796, 0.4344, 0.5863], ["O", 0.2723, 0.3705, 0.5126], ["O", 0.084, 0.3682, 0.211], ["Si", 0.6306, 0.452, 0.4422], ["O", 0.0444, 0.0338, 0.3397], ["Si", 0.6965, 0.8776, 0.6697], ["O", 0.1339, 0.8655, 0.8392], ["O", 0.0097, 0.8074, 0.7191], ["O", 0.5176, 0.2116, 0.5673], ["O", 0.7786, 0.5949, 0.4221], ["O", 0.0124, 0.2249, 0.2914], ["Ca", 0.3074, 0.4613, 0.4366], ["Ca", 0.5288, 0.659, 0.3354], ["Ca", 0.0338, 0.1961, 0.6646], ["O", 0.4787, 0.1202, 0.8736], ["O", 0.6386, 0.0648, 0.5521], ["O", 0.1098, 0.7323, 0.6381], ["Si", 0.0821, 0.952, 0.8693], ["O", 0.5985, 0.472, 0.791], ["O", 0.8989, 0.3432, 0.6613], ["O", 0.097, 0.223, 0.4106], ["O", 0.5633, 0.7748, 0.6382], ["Si", 0.4569, 0.9372, 0.448], ["Ca", 0.0733, 0.4978, 0.6062], ["O", 0.2334, 0.6137, 0.8005], ["O", 0.8721, 0.8677, 0.5758], ["O", 0.9499, 0.6579, 0.2885], ["O", 0.9586, 0.5414, 0.4613], ["Si", 0.9661, 0.9185, 0.6982], ["O", 0.4229, 0.6004, 0.7395], ["O", 0.7001, 0.5893, 0.3271], ["O", 0.7873, 0.3388, 0.7445], ["O", 0.2753, 0.4232, 0.2805], ["Si", 0.3218, 0.4856, 0.6965], ["O", 0.3238, 0.6248, 0.3847], ["H", 0.2697, 0.9878, 0.2439], ["H", 0.243, 0.8659, 0.2789], ["H", 0.1054, 0.4502, 0.1918], ["H", 0.5653, 0.215, 0.1873], ["H", 0.9113, 0.1474, 0.9169], ["H", 0.972, 0.7867, 0.9256], ["H", 0.7264, 0.6939, 0.8717], ["H", 0.5085, 0.1213, 0.9067]]}, "definitions": "The barrier for holes is the channel's valence edge less the insulator's, and that for electrons is the insulator's conduction edge less the channel's. By our own rule, the glass's valence edge passes over one filled level for every 20 anions, which in oxides usually puts it 0.2 to 0.7 eV under the highest, and with nitrogen can put it further. Its conduction edge passes over up to as many empty levels that are spread over fewer than ten atoms.", "run_times": ["r²SCAN and HSE06 on the channel in our DFT code, 2 runs (3 to 12 atoms): 8 to 30 s each on 16 vCPUs (AMD EPYC, Intel Xeon).", "melt, quench and vibrations of the glass with PET-MAD, 6 runs (117 atoms): 1,856 to 2,880 s each on 4 vCPUs (AMD EPYC).", "r²SCAN relaxation of the glass in our DFT code, 6 runs (117 atoms): 149 to 402 s each on 16 vCPUs (AMD EPYC).", "levels of the glass in our DFT code, once with HSE06 and twice with dielectric-dependent PBE0, 6 runs (117 atoms): 276 to 575 s each on 16 vCPUs (AMD EPYC).", "melt and quench of the film with PET-MAD, 16 runs (142 atoms): 2,393 to 6,678 s each on 4 vCPUs (AMD EPYC).", "relaxation of the sheet on the film with PET-MAD and D3, 16 runs (178 atoms): 488 to 1,239 s each on 4 vCPUs (AMD EPYC).", "r²SCAN+rVV10 relaxation of the stack in our DFT code, 16 runs (178 atoms): 70 to 119 s each on 16 vCPUs (AMD EPYC, Intel Xeon)."]}